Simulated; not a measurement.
{"title": "Te(C₂H₅)₂(g) → TeC₂H₅* + C₂H₅*, at two bonded surface atoms (bare In and bare P) on InP(110)", "sort": "dissociative adsorption", "process": "epitaxy on InP from the vapour, or its doping, pretreatment or contamination", "equation": "Te(C₂H₅)₂(g) → TeC₂H₅* + C₂H₅*", "surface": "InP(110): unreconstructed, and the face of cleavage rather than the usual one of growth. It is clean. The site is two bonded surface atoms (In and P), which are bare. In the equation, * marks a group on the surface.", "molecules": ["diethyl telluride"], "series": [{"series": "dissociative adsorption, as the reaction changes (crystal: InP; face: (110); cover of the other sites: none; at two bonded surface atoms (bare In and bare P))", "what_changes": "the reaction", "here": "Te(C₂H₅)₂(g) → TeC₂H₅* + C₂H₅*"}, {"series": "dissociative adsorption, as the face changes (reaction: Te(C₂H₅)₂(g) → TeC₂H₅* + C₂H₅*; crystal: InP; cover of the other sites: none)", "what_changes": "the face", "here": "(110), at two bonded surface atoms (bare In and bare P)"}, {"series": "dissociative adsorption, as the crystal changes (reaction: Te(C₂H₅)₂(g) → TeC₂H₅* + C₂H₅*; face: (110); cover of the other sites: none; site: two bonded surface atoms)", "what_changes": "the crystal", "here": "InP, at two bonded surface atoms (bare In and bare P)"}], "method": {"slab": "The slab has 5 atomic layers, and was built at the bulk's r²SCAN+rVV10 lattice constants. Its lowest layer is held, as is the underside's ending of H. The top's reconstruction and cover were chosen, and weren't tested against others. For this record DFT relaxed all but the 24 held atoms of the slab's 72 (In₃₀P₃₀H₁₂), in a periodic cell of 12.49 by 11.77 Å at 90° (1.47 nm²) that is 27.5 Å high. Any DFT that went into making the slab beforehand, as for its lattice constants, was done in our DFT code, another plane-wave PAW code.", "dft": "Plane-wave PAW DFT in VASP 6.6.1, with a cutoff of 500 eV, a 2×2 mesh of k-points shifted from Γ by 0.5 and 0.5 of a step, Gaussian smearing of 0.02 eV and a dipole correction. Each gas is one molecule in a box, at the same cutoff. The PAW datasets are VASP's C_GW_new, H_GW, In_d, P_h and Te, whose projectors are applied in real space on slabs. Structures were converged on r²SCAN+rVV10's own forces, to 0.03 eV/Å unless a doubt says otherwise, by our optimiser, in which a learned potential only chooses the next point. Each energy is then a single point from a fresh start, with its total moment held at a whole number. Where a closed shell on a slab had orbitals that polarise easily, or a narrow gap, a start with opposed moments was tried too, and a triplet if that won, if the gap was narrow or, in r²SCAN+rVV10, if one atom had filled and empty levels close together. A molecule with a small gap was tried at other total moments. Other methods began from r²SCAN+rVV10's moments, and on a slab kept an open shell's total. The lowest state is given, and that search can miss a lower one. The values in HSE06-D3(BJ), rev-vdW-DF2 and RPBE are such single points on r²SCAN+rVV10's structures, and not those methods' own minima or saddles. RPBE has no dispersion term, so can put a state that dispersion binds, as it does a large adsorbed molecule, far too high. Short launches in RPBE start each run, seed its spins, and print the charges of r²SCAN+rVV10's orbitals, which they then hold still. Their energies and forces, of which VASP can warn, aren't used.", "search": "Paths were searched with the potential PET-MAD (PET-MAD-S 1.6, learned from r²SCAN without spin), with D3(BJ) added. From 2 choices of reacting atoms it relaxed 112 poses with the bonds half made, tried to climb from 21 of them to saddles, and drove the bonds from 10 other starts, and found 5 paths, repeats included. The choices were of these sorts: TeC₂H₅ goes to the In atom and C₂H₅ to the P atom; TeC₂H₅ goes to the P atom and C₂H₅ to the In atom. 3 of the lowest paths were then tried in DFT. The record gives one that runs downhill from the gas if there is one, and otherwise the lowest, preferring those without side reactions. Each saddle has a negative curvature in DFT, and was followed down on both sides. A lower path, or another reaction altogether, may exist. Any barrier between the gas and the path's start wasn't searched for in DFT.", "zero_point_terms": "They are harmonic, from the vibrations of 17 atoms at and around the reacting bonds, with all the others held. Each is for r²SCAN+rVV10's own states, and needn't suit a method whose value is between others. None is given for a value whose free molecule isn't wholly among those atoms. DFT's are from central differences of 0.03 Å, which soften the turning of an X–H, so that a free H₂'s or HF's reads up to about 200i cm⁻¹. "}, "known_errors": ["This sort of step missed our check against measurements. Against 3 measured activation energies of hydrides' and HCl's sticking on Si(001) and Ge(001), with zero-point terms added and the lowest of our mechanisms for each, r²SCAN+rVV10 was off by 0.33 eV on average (98% of their mean size), and too low in each. On the same structures the error was 0.26 eV (77%) in HSE06-D3(BJ), 0.21 eV (62%) in rev-vdW-DF2, 0.19 eV (57%) in RPBE. An apparent activation energy of sticking is only a rough measure of the saddle's energy from the gas. These checks, and any counts of repeated searches, are from calculations in our DFT code, another code. On our DFT code's structures for 81 cases, VASP's barriers and energies differed from that code's by a mean 0.016 eV in r²SCAN+rVV10 (1.4% of their mean size), by 0.009 eV or less in HSE06-D3(BJ) and RPBE (under 1%), and by 0.031 eV in rev-vdW-DF2 (3%). In the 38 quickest of 64 cases that were repeated whole, r²SCAN+rVV10's values differed by a median 0.013 eV (1%). But three of those searches ended with another path or site, and had values up to fourfold, or 1.5 eV, apart.", "In 94 random steps of this kind, a second search with two to four times the tries found a path more than 0.1 eV lower, or one with no barrier, in 6, where barriers averaged 1.0 eV. Six slower ones hadn't ended, and neither search can find a mechanism that wasn't among its routes.", "In our DFT code, a finer k-mesh moved barriers and reaction energies by under 0.01 eV on average (under 1%), and by 0.17 eV at most.", "Energies are electronic ones, extrapolated to no smearing, with no zero-point, thermal or entropy terms and no spin–orbit coupling. They hold for this slab and coverage, and the slab's size wasn't varied for this case."], "reacting_bonds": {"site_and_mechanism": "TeC₂H₅ goes to the In atom and C₂H₅ to the P atom", "bonds_to_form": ["Te73–In8", "C74–P4"], "bonds_to_break": ["Te73–C74"]}, "outcome": "One saddle was found on the path.", "values": [{"quantity": "barrier", "definition": "The energy of the saddle less that of the adsorbed complex. The path itself starts 0.11 eV above the latter, and no barrier between those two was calculated.", "eV": {"r²SCAN+rVV10": 1.91, "HSE06-D3(BJ)": 2.07, "rev-vdW-DF2": 1.79, "RPBE": 1.65}, "agreement": "The slab's 3 methods with dispersion span 0.28 eV, or 15% of r²SCAN+rVV10's value.", "zero_point_term_to_add_eV": {"r²SCAN+rVV10": -0.06}}, {"quantity": "saddle's energy from the gas", "definition": "The energy of the saddle less that of the reactants apart. It's negative where the saddle lies below the gas's level.", "eV": {"r²SCAN+rVV10": 0.46, "HSE06-D3(BJ)": 0.39, "rev-vdW-DF2": 0.42, "RPBE": 1.38}, "agreement": "The slab's 3 methods with dispersion agree on the sign, and span 0.07 eV, or 15% of r²SCAN+rVV10's value. RPBE, without dispersion, has the same sign as r²SCAN+rVV10."}, {"quantity": "reverse barrier", "definition": "The energy of the saddle less that of the path's end.", "eV": {"r²SCAN+rVV10": 2.26, "HSE06-D3(BJ)": 2.48, "rev-vdW-DF2": 2.08, "RPBE": 1.87}, "agreement": "The slab's 3 methods with dispersion span 0.40 eV, or 18% of r²SCAN+rVV10's value.", "zero_point_term_to_add_eV": {"r²SCAN+rVV10": -0.06}}, {"quantity": "adsorption energy", "definition": "The energy of the adsorbed complex less that of the reactants apart. It's negative where the gas binds, before it reacts. Only places near the reacting sites were searched.", "eV": {"r²SCAN+rVV10": -1.45, "HSE06-D3(BJ)": -1.69, "rev-vdW-DF2": -1.37, "RPBE": -0.27}, "agreement": "The slab's 3 methods with dispersion agree on the sign, and span 0.32 eV, or 22% of r²SCAN+rVV10's value. RPBE, without dispersion, has the same sign as r²SCAN+rVV10."}, {"quantity": "reaction energy", "definition": "The energy of the path's end less that of the reactants apart. It's negative where the step releases energy. The product is the minimum in which this path ends, and may not be the lowest.", "eV": {"r²SCAN+rVV10": -1.8, "HSE06-D3(BJ)": -2.09, "rev-vdW-DF2": -1.66, "RPBE": -0.49}, "agreement": "The slab's 3 methods with dispersion agree on the sign, and span 0.43 eV, or 24% of r²SCAN+rVV10's value. RPBE, without dispersion, has the same sign as r²SCAN+rVV10."}, {"quantity": "reaction energy to the lowest product found", "definition": "The same equation's energy, to the lowest product of a separate search over sites and conformers, which a learned potential proposed and DFT relaxed. No path to that product was calculated. This case's series take this value. Its route or site, before it relaxed: TeC₂H₅ goes to the In atom and C₂H₅ to the P atom. In it P4 is bonded to C74, In7, In16 and In8; In8 is bonded to P5, P20, P4 and Te73; Te73 is bonded to C81 and In8; C74 is bonded to H79, H80, C75 and P4.", "eV": {"r²SCAN+rVV10": -1.91, "HSE06-D3(BJ)": -2.22, "rev-vdW-DF2": -1.78, "RPBE": -0.54}, "agreement": "The slab's 3 methods with dispersion agree on the sign, and span 0.44 eV, or 23% of r²SCAN+rVV10's value. RPBE, without dispersion, has the same sign as r²SCAN+rVV10."}], "rate_constants": {"about": "log₁₀ of rates in s⁻¹ over one saddle at one site, by harmonic transition-state theory. Each takes its method's energies, and r²SCAN+rVV10's quantum vibrations of the atoms that the zero-point terms cover, with those under 50 cm⁻¹ raised to that. The spread is that of the methods with dispersion. It isn't the whole error, since tunnelling, other paths, anharmonic motion and the other atoms' entropy are left out. None is given where a barrier is too low for the theory, or from a molecule that the method binds by under 3kT. They haven't been checked against measurements, and aren't rates of growth or etching.", "tables": [{"of": "From the adsorbed complex over the saddle. The molecule can desorb instead, so this doesn't rank gases by how readily they react.", "rates": [{"celsius": 400, "log10_per_second": {"r²SCAN+rVV10": -0.1, "HSE06-D3(BJ)": -1.3, "rev-vdW-DF2": 0.8, "RPBE": 1.8}, "spread_in_decades": 2.1}, {"celsius": 550, "log10_per_second": {"r²SCAN+rVV10": 2.5, "HSE06-D3(BJ)": 1.5, "rev-vdW-DF2": 3.3, "RPBE": 4.1}, "spread_in_decades": 1.8}, {"celsius": 700, "log10_per_second": {"r²SCAN+rVV10": 4.3, "HSE06-D3(BJ)": 3.5, "rev-vdW-DF2": 4.9, "RPBE": 5.7}, "spread_in_decades": 1.4}]}, {"of": "Backwards from the path's end over the saddle.", "rates": [{"celsius": 400, "log10_per_second": {"r²SCAN+rVV10": -3.1, "HSE06-D3(BJ)": -4.8, "rev-vdW-DF2": -1.8, "RPBE": -0.2}, "spread_in_decades": 3.0}, {"celsius": 550, "log10_per_second": {"r²SCAN+rVV10": -0.1, "HSE06-D3(BJ)": -1.4, "rev-vdW-DF2": 1.1, "RPBE": 2.4}, "spread_in_decades": 2.5}, {"celsius": 700, "log10_per_second": {"r²SCAN+rVV10": 2.1, "HSE06-D3(BJ)": 0.9, "rev-vdW-DF2": 3.0, "RPBE": 4.1}, "spread_in_decades": 2.1}]}]}, "notes": ["HSE06-D3(BJ)'s exact exchange is on VASP's coarser grid (PRECFOCK = Fast). "], "states": {"about": "All of these are r²SCAN+rVV10's, unless a key names another method. An atom's number is its place in the cell, and a bonded neighbour is any atom within about 1.3 times the sum of the covalent radii, which at a saddle can be a mere contact. Energies count from the surface before the step, with any arriving gas far away. An imaginary wavenumber is from DFT's curvature along a direction that the optimiser's model gave, so its size is roughly a lower limit. A slab's gap and edges are those of the whole thin slab at its k-points, surface states and underside included, so they aren't the material's own. Those points omit Γ, so they can overstate even the slab's gap, and serve only to compare states. Where a molecule has no bound empty level, its LUMO is a state of its box. The dipole is the whole cell's, and is positive where its positive end is on top. Bader's charges are from VASP's smooth valence density, in basins that critic2 found, and in tests lay up to 0.23 e from those of our DFT code (about 6% of Si's, and 10% of H's). ", "in_order": [{"state": "the surface before the step", "is": "a minimum", "bonded_neighbours_Å": {"P4": "In7 2.51, In8 2.51, In16 2.57", "In8": "P5 2.51, P4 2.51, P20 2.52"}, "bader_charges_e": {"P4": -0.79, "In8": 0.84}, "gap_eV": {"r²SCAN+rVV10": 1.96, "HSE06-D3(BJ)": 2.37}, "band_edges_from_the_vacuum_eV": {"r²SCAN+rVV10": {"highest_filled": -5.61, "lowest_empty": -3.66}, "HSE06-D3(BJ)": {"highest_filled": -5.83, "lowest_empty": -3.46}}, "dipole_e_Å": -0.01}, {"state": "the arriving gas", "is": "a molecule of C₄H₁₀Te", "lengths_Å": {"Te73–C74": 2.16}, "bonded_neighbours_Å": {"Te73": "C74 2.16, C81 2.16", "C74": "H80 1.09, H79 1.09, C75 1.52, Te73 2.16"}, "bader_charges_e": {"Te73": 0.33, "C74": -0.24}, "homo_lumo_gap_eV": {"r²SCAN+rVV10": 3.61, "HSE06-D3(BJ)": 4.23}}, {"state": "the adsorbed complex", "is": "a minimum off the path, the lowest that was found with the gas whole, which may lie at another site", "energy_eV": -1.45, "lengths_Å": {"Te73–C74": 2.17, "Te73–In8": 2.99, "H78–In7": 2.89}, "bonded_neighbours_Å": {"In7": "P4 2.50, P6 2.51, P19 2.52", "In8": "P20 2.53, P4 2.55, P5 2.55, Te73 2.99", "Te73": "C74 2.17, C81 2.17, In8 2.99", "C74": "H79 1.09, H80 1.09, C75 1.52, Te73 2.17", "H78": "C75 1.10"}, "bader_charges_e": {"In7": 0.83, "In8": 0.84, "Te73": 0.47, "C74": -0.31, "H78": -0.01, "sum over the atoms from the gas": 0.19}, "gap_eV": {"r²SCAN+rVV10": 1.96, "HSE06-D3(BJ)": 2.38}, "dipole_e_Å": 0.68}, {"state": "the path's start", "is": "a minimum", "energy_eV": -1.34, "lengths_Å": {"Te73–In8": 2.97, "C74–P4": 3.92, "Te73–C74": 2.17}}, {"state": "the saddle", "is": "a saddle", "energy_eV": 0.46, "lengths_Å": {"Te73–In8": 2.91, "C74–P4": 2.56, "Te73–C74": 2.95}, "angles_deg": {"C74–Te73–In8": 67, "Te73–C74–P4": 105}, "imaginary_wavenumber_per_cm": 317, "bonded_neighbours_Å": {"P4": "In7 2.51, In16 2.56, In8 2.61", "In8": "P20 2.53, P5 2.56, P4 2.61, Te73 2.91", "Te73": "C81 2.18, In8 2.91", "C74": "H79 1.07, H80 1.08, C75 1.48"}, "bader_charges_e": {"P4": -0.77, "In8": 0.85, "Te73": 0.0, "C74": -0.1, "sum over the atoms from the gas": 0.09}, "gap_eV": {"r²SCAN+rVV10": 1.61, "HSE06-D3(BJ)": 1.99}, "dipole_e_Å": 0.51}, {"state": "the path's end", "is": "a minimum", "energy_eV": -1.8, "lengths_Å": {"Te73–In8": 2.76, "C74–P4": 1.87, "Te73–C74": 4.29}, "bonded_neighbours_Å": {"P4": "C74 1.87, In7 2.54, In16 2.56, In8 2.62", "In8": "P5 2.55, P20 2.57, P4 2.62, Te73 2.76", "Te73": "C81 2.18, In8 2.76", "C74": "H79 1.10, H80 1.10, C75 1.52, P4 1.87"}, "bader_charges_e": {"P4": -0.17, "In8": 0.86, "Te73": -0.14, "C74": -0.47, "sum over the atoms from the gas": -0.68}, "gap_eV": {"r²SCAN+rVV10": 1.55, "HSE06-D3(BJ)": 2.06}, "dipole_e_Å": 0.08}]}, "structures": {"about": "Positions in Å of the reacting groups and the atoms that hold them, with the vacuum along +z. The slab is periodic in its plane, so two bonded atoms may be printed a cell apart. The minima and saddles are r²SCAN+rVV10's.", "the path's start": "P4 2.08 4.13 15.98; P5 6.24 4.13 15.96; In7 0.00 5.36 15.33; In8 4.16 5.55 15.55; In16 2.10 2.89 13.76; P20 4.16 7.26 13.68; Te73 4.69 6.90 18.14; C74 4.21 5.04 19.14; C75 4.04 5.19 20.64; H76 3.84 4.21 21.09; H77 4.94 5.59 21.11; H78 3.20 5.84 20.89; H79 3.31 4.65 18.65; H80 5.05 4.39 18.87; C81 2.91 7.93 18.80; C82 1.61 7.29 18.37; H83 0.77 7.87 18.75; H84 1.54 7.29 17.28; H85 1.51 6.26 18.72; H86 3.01 8.00 19.89; H87 3.02 8.94 18.38", "the saddle": "P4 2.09 4.23 15.87; P5 6.22 4.09 15.95; In7 -0.06 5.40 15.32; In8 4.25 5.69 15.66; In16 2.10 2.85 13.72; P20 4.16 7.28 13.69; Te73 4.78 6.64 18.36; C74 2.87 4.40 18.30; C75 2.31 3.67 19.47; H76 1.49 3.02 19.14; H77 3.06 3.02 19.94; H78 1.89 4.35 20.21; H79 2.43 5.33 18.00; H80 3.76 4.04 17.82; C81 3.30 8.17 18.84; C82 1.86 7.72 18.75; H83 1.19 8.55 18.98; H84 1.61 7.39 17.73; H85 1.64 6.91 19.45; H86 3.57 8.48 19.85; H87 3.51 8.99 18.15", "the path's end": "P4 2.13 4.34 15.65; P5 6.22 4.12 16.00; In7 -0.15 5.43 15.35; In8 4.30 5.80 15.85; In16 2.09 2.81 13.60; P20 4.17 7.24 13.73; Te73 4.31 6.73 18.44; C74 2.21 3.22 17.14; C75 0.92 2.52 17.53; H76 0.48 1.98 16.68; H77 1.10 1.80 18.33; H78 0.16 3.23 17.88; H79 2.59 3.83 17.96; H80 3.00 2.49 16.91; C81 2.42 7.79 18.76; C82 1.21 7.19 18.08; H83 0.31 7.75 18.34; H84 1.33 7.25 16.99; H85 1.06 6.14 18.36; H86 2.32 7.77 19.85; H87 2.59 8.81 18.43"}, "run_times": ["relaxations with the learned potential PET-MAD and D3(BJ) (72 atoms): 23 s on 8 vCPUs (AMD EPYC).", "search for the step's paths with the learned potential PET-MAD and D3(BJ) (87 atoms): 2,337 s on 16 vCPUs (AMD EPYC).", "r²SCAN+rVV10 relaxation in VASP, with the learned potential PET-MAD choosing the steps, 7 runs (72 to 87 atoms): 824 to 1,739 s each on 32 vCPUs (AMD EPYC, Intel Xeon).", "r²SCAN+rVV10 single point in VASP, after a rough start in RPBE, 10 runs (72 to 87 atoms): 408 to 3,162 s each on 32 vCPUs (AMD EPYC, Intel Xeon).", "r²SCAN+rVV10 relaxation of a molecule in VASP, with the learned potential PET-MAD choosing the steps (15 atoms): 243 s on 8 vCPUs (AMD EPYC).", "r²SCAN+rVV10 single point of a molecule in VASP, after a rough start in RPBE (15 atoms): 425 s on 8 vCPUs (AMD EPYC).", "r²SCAN+rVV10 search for saddles and their ends in VASP, with the learned potential PET-MAD choosing the steps (87 atoms): 9,426 s on 32 vCPUs (AMD EPYC).", "rev-vdW-DF2 single point of a molecule in VASP, after a rough start in RPBE (15 atoms): 259 s on 8 vCPUs (Intel Xeon).", "RPBE single point of a molecule in VASP, after a rough start in RPBE (15 atoms): 131 s on 8 vCPUs (AMD EPYC).", "HSE06-D3(BJ) single point of a molecule in VASP, after a rough start in RPBE (15 atoms): 164 s on 8 vCPUs (Intel Xeon).", "rev-vdW-DF2 single point in VASP, after a rough start in RPBE, 5 runs (72 to 87 atoms): 376 to 855 s each on 32 vCPUs (AMD EPYC, Intel Xeon).", "RPBE single point in VASP, after a rough start in RPBE, 5 runs (72 to 87 atoms): 230 to 741 s each on 32 vCPUs (AMD EPYC, Intel Xeon).", "HSE06-D3(BJ) single point in VASP, after a rough start in RPBE, 5 runs (72 to 87 atoms): 2,267 to 14,331 s each on 32 vCPUs (AMD EPYC).", "r²SCAN+rVV10 force constants by finite differences in VASP, 4 runs (72 to 87 atoms): 6,130 to 27,779 s each on 32 vCPUs (AMD EPYC, Intel Xeon).", "r²SCAN+rVV10 force constants by finite differences in VASP (15 atoms): 4,100 s on 8 vCPUs (Intel Xeon).", "search for the lowest product with the learned potential PET-MAD and D3(BJ) (87 atoms): 264 s on 16 vCPUs (Intel Xeon)."]}